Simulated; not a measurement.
{"formula": "RhIrSb6", "space_group": "C2/m", "property": "Mössbauer parameters", "of": {"nucleus": "193Ir"}, "method": {"name": "r²SCAN+rVV10", "program": "dft", "known_error": "These runs use's own PAW data, which differ from the ground state's."}, "notes": ["Spin–orbit coupling is left out, which can move the gradients at and beside Ir and Sb. In our tests it moved some heavy elements' by next to nothing, and Bi's in Bi₂Se₃ by over half."], "caution": "The crystal's structure or ground state is in some doubt; see the notes after the results.", "structure": {"cell": {"a": 13.125, "b": 9.284, "c": 9.285, "beta": 134.97}, "sites": [["Rh", "4e", 0.25, 0.25, 0], ["Ir", "4f", 0.25, 0.25, 0.5], ["Sb", "4i", 0.1604, 0, 0.5073], ["Sb", "4i", 0.1603, 0, 0.8147], ["Sb", "8j", 0.0007, 0.3462, 0.6611], ["Sb", "8j", 0.1537, 0.1604, 0.1532]], "relaxed_in": "r²SCAN+rVV10", "starting_structure": "a calculated one from the Alexandria database"}, "values": {"sites": {"Ir": {"isomer_shift_mm_per_s": -0.37, "quadrupole_splitting_mm_per_s": -0.54, "Vzz_1e21_V_per_m2": -3.49, "asymmetry": 0.07, "Vzz_axis": "at 54° to its shortest bond (to Sb)"}}}, "ground_state": {"method": "r²SCAN+rVV10", "program": "dft", "energy_above_hull_meV_per_atom": 0, "magnetic_order": "none"}, "notes_on_the_results": {"notes": ["The parameters are for atoms at rest. Velocities are for the γ ray of 73 keV. The splitting has the sign of eQVzz, for the ground level's tabulated quadrupole moment Q of +751 mb (Stone, IAEA, INDC(NDS)-0833, 2021).", "By Löwdin's projections in the DFT code, Ir's d orbitals hold 8.16 electrons, and dxy + dx²−y² − (dxz + dyz)/2 − dz² is −0.07, with z along the axis of Vzz. These counts move charge from anions to cations, so they compare only between sites with like neighbours, and to about 0.03 electron. A positive imbalance makes Vzz more positive, but uneven p orbitals, which aren't counted, often outweigh it.", "The isomer shift is against Ir metal, from the density at the nucleus by a straight line that is fitted to the measured shifts of 7 sites. So few sites make the known error itself unsure, and five of them are complex ions, which we calculated in salts of our own choice.", "The remaining notes are on the crystal's structure and ground state.", "The ground state's bands, in r²SCAN+rVV10, touch or overlap only slightly, and that functional can close a real gap."]}, "run_times": {"this_property": ["r²SCAN+rVV10 single point with electric field gradients (16 atoms, 500 k-points): 63 s on 16 vCPUs (Intel Xeon).", "r²SCAN+rVV10 single point with electric field gradients on a coarser k-mesh as a check (16 atoms, 6×6×6 k-mesh): 2.9 min on 4 vCPUs (Intel Xeon).", "r²SCAN+rVV10 single point (16 atoms, 6×6×6 k-mesh): 34 s on 16 vCPUs (AMD EPYC).", "Together these used 37 vCPU-minutes."]}}